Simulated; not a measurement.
{"formula": "SrCO3", "space_group": "Pmmn", "property": "refractive index and optical absorption", "method": {"name": "r²SCAN by independent particles, moved to HSE06's gap, without excitons, local fields, phonons or spin–orbit coupling", "program": "dft", "known_error": "In our tests on 54 crystals with direct gaps over 1.2 eV, it missed the refractive index measured below the gap by 3% on average, while Abbe numbers were about a quarter too high, and absorption near the edge was often only half the measured."}, "notes": ["Local fields, which are strong in a molecule or a molecular ion, would lower the index most along its bonds, and can halve the birefringence, though they hardly changed a carbonate's.", "The onsets share the error of HSE06's gap. In our tests on 19 crystals other than halides to which it gave over 6 eV, HSE06 missed the measured gap, mostly an edge of absorption, by 0.65 eV on average, and was usually too narrow.", "Coordinates of k are in the reciprocal axes of the conventional cell.", "The remaining notes are on the crystal's structure and ground state.", "The gap in r²SCAN is typically 20 to 30% too narrow, by our tests."], "structure": {"origin_choice": 2, "cell": {"a": 5.014, "b": 5.212, "c": 4.449}, "sites": [["Sr", "2a", 0.25, 0.25, 0.1191], ["C", "2b", 0.25, 0.75, 0.4941], ["O", "2b", 0.25, 0.75, 0.2034], ["O", "4e", 0.25, 0.5356, 0.6361]], "relaxed_in": "r²SCAN", "starting_structure": "a calculated one from the Open Quantum Materials Database"}, "values": {"refractive_index_at_long_wavelengths": 1.71, "electronic_permittivity": 2.93, "refractive_index_at_589_nm": 1.73, "refractive_index_at_589_nm_by_polarisation": {"along a": 1.61, "along b": 1.8, "along c": 1.77}, "birefringence_at_long_wavelengths": 0.178, "birefringence_at_589_nm": 0.187, "abbe_number": 64, "onset_of_direct_absorption_at_1_per_μm_eV": 7.18, "onset_above_band_gap_eV": 0.58, "onset_of_direct_absorption_at_10_per_μm_eV": 7.75, "direct_absorption_at_589_nm_per_μm": 0, "efficiency_of_an_ideal_solar_cell_0.5_μm_thick_by_direct_absorption_percent": 0.0}, "measured": ["Measured on SrCO3 (aragonite type, Pnma): refractive index 1.62 (average over the principal directions).", "Measured on SrCO3 (Pnma): refractive index 1.61 (at 589 nm).", "Measured on SrCO3 (strontianite, Pnma): size of the birefringence 0.15 (single crystal, at 589 nm)."], "ground_state": {"method": "r²SCAN", "program": "dft", "energy_above_hull_meV_per_atom": 91, "magnetic_order": "none"}, "notes_on_the_results": {"notes": ["Every transition is moved up by 1.29 eV, which makes the least direct gap 6.75 eV, as in HSE06. The band gap in HSE06 is 6.60 eV, and without phonons nothing is absorbed between the two.", "The transition across r²SCAN's least direct gap, at a point near k = (0.39, 0, 0.5), is weak: its Kane energy 2|p|²/m is 0.10 eV, as a mean over polarisations (0.00 along a, 0.29 along b and 0.00 along c). The first transition at that point whose mean Kane energy is 1 eV or more lies 1.38 eV higher.", "Direct absorption that is under 1 per μm, but can still matter in a thick piece, begins at the least direct gap of 6.75 eV.", "Some polarisation reaches 1 per μm at 6.86 eV, and at 7.42 eV all of them do, a spread of 0.56 eV. By axis, it is first reached at 7.27 eV along a, 6.86 eV along b and 7.42 eV along c.", "Up to 14 eV, the mean ε₂, smoothed, has peaks of 4.0 at 8.5 eV and 2.9 at 10.8 eV.", "The remaining notes are on the crystal's structure and ground state.", "The crystal lies 91 meV per atom above another structure of this formula, a measured one (COD 9008198) in space group Pnma."]}, "run_times": {"this_property": ["HSE06 single point with band energies (10 atoms, 54 k-points, bands at 8 k-points): 10 s on 16 vCPUs (AMD EPYC).", "r²SCAN single point with independent-particle optics, 2 runs (10 atoms, 150 k-points): 5 s (1 k-point for the optics, 29 empty bands) and 68 s (38 empty bands) on 4 vCPUs (AMD EPYC).", "Together these used 7.5 vCPU-minutes."]}}